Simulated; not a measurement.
{"material": "amorphous Ge₀.₇Ti₀.₃O₂ on 4H-SiC", "family": "amorphous insulators on GaN and silicon carbide", "design": {"channel": "4H-SiC", "host": "Ge", "guest": "Ti", "share": 0.3, "nitrogen": 0}, "what": "one periodic stack of amorphous Ge₀.₇Ti₀.₃O₂ and 4H-SiC(0001), with two interfaces", "formula": "Ti10C120Ge24H24O80Si120", "method": "Quenched from the melt with the learned potential PET-MAD, and partly relaxed in r²SCAN with the channel's inner planes held. The barriers use this stack's line-up, HSE06 edges for the channel, and dielectric-dependent PBE0 edges for the vibrating glass. The channel is two mirrored halves, whose backs are capped with hydrogen and face each other across a gap.", "check_against_measurements": {"summary": "Barriers for holes were compared with 18 photoemission values from three groups, mostly of simple oxides on GaN. A change of insulator within one group's values was 0.63 eV off, against 1.03 eV for predicting no change, but among the metal oxides alone it was hardly better than predicting no change. Barriers for electrons failed the same check (1.6 eV off, no better than no change), and oxynitrides, the interface's own dipole and the other properties are unchecked.", "properties": {"barrier for holes": {"bar": "missed, with an error in a change of 0.63 eV, where 0.5 was allowed and predicting no change gives 1.03", "least_change_taken_as_resolved": "0.65 eV"}}, "failed": {"barrier for electrons": "an error in a change of 1.63 eV, against a bar of 0.50 and 1.60 for predicting no change"}}, "known_limit": "Against 12 measured cases on GaN and SiC, ten of this method's conduction edges were within about 0.8 eV, as often high as low. MgO's was about 3 eV too low, and that of an oxide of Al and Ti 1.5 eV too high. So a change in the barrier for electrons between insulators was no better than predicting none.", "caveats": ["By our own rule, a cell is partly crystallised if its cations' strongest Bragg peak is over half a perfect crystal's. Glassy ones have 0.15 to 0.4 of it, and some lie between.", "The hybrid's gaps of these glasses can miss those of real films by about 2 eV either way. Silica's is 9.9 eV against a measured 8.9 (Afanas'ev and Stesmans, 2000), and MgO's barriers on GaN are 2.3 eV for holes and 0.1 for electrons, against a measured 1.2 and 2.8 (Supardan and colleagues, 2019)."], "quench_ps": 14.1, "partly_crystallised": false, "strongest_bragg_peak_of_the_cations": 0.33, "barriers_ev": {"electrons": 0.543, "holes": 3.135}, "r2scan_gap_at_one_k_point_ev": 2.22, "largest_force_left_ev_angstrom": 0.104, "structure_from_learned_potential": {"lattice_angstrom": [[9.228, 5.328, 0.0], [-9.228, 5.328, 0.0], [0.0, 0.0, 46.753]], "sites_fractional": [["Si", 0.0102, 0.5097, 0.5869], ["Si", 0.1678, 0.8363, 0.5849], ["Si", 0.0008, 0.0046, 0.5863], ["Si", 0.1739, 0.3376, 0.5871], ["Si", 0.3324, 0.6708, 0.5853], ["Si", 0.3369, 0.1689, 0.585], ["Si", 0.503, 0.5053, 0.5859], ["Si", 0.6617, 0.8415, 0.5891], ["Si", 0.4982, 0.0044, 0.5839], ["Si", 0.6715, 0.3392, 0.5833], ["Si", 0.831, 0.6672, 0.5864], ["Si", 0.8368, 0.1763, 0.5888], ["C", 0.1692, 0.6718, 0.5709], ["C", 0.333, 0.0037, 0.5712], ["C", 0.1699, 0.1698, 0.5728], ["C", 0.3369, 0.5045, 0.5729], ["C", 0.4994, 0.8379, 0.5724], ["C", 0.5028, 0.3384, 0.5719], ["C", 0.6668, 0.6742, 0.5738], ["C", 0.832, 0.0054, 0.5747], ["C", 0.6692, 0.1707, 0.5725], ["C", 0.8385, 0.5044, 0.5725], ["C", 0.9981, 0.8352, 0.5733], ["C", 0.0052, 0.338, 0.5743], ["Si", 0.1669, 0.6672, 0.5317], ["Si", 0.333, 0.0003, 0.5316], ["Si", 0.167, 0.1671, 0.5324], ["Si", 0.3338, 0.5006, 0.5324], ["Si", 0.5, 0.8338, 0.5323], ["Si", 0.5002, 0.3343, 0.5318], ["Si", 0.6666, 0.6687, 0.5329], ["Si", 0.8326, 0.0009, 0.5334], ["Si", 0.6677, 0.1672, 0.5321], ["Si", 0.8348, 0.501, 0.5322], ["Si", 0.9992, 0.8333, 0.5326], ["Si", 0.0009, 0.3339, 0.5332], ["C", 0.1667, 0.5, 0.5189], ["C", 0.3333, 0.8333, 0.5189], ["C", 0.1667, 1.0, 0.5189], ["C", 0.3333, 0.3333, 0.5189], ["C", 0.5, 0.6667, 0.5189], ["C", 0.5, 0.1667, 0.5189], ["C", 0.6667, 0.5, 0.5189], ["C", 0.8333, 0.8333, 0.5189], ["C", 0.6667, 1.0, 0.5189], ["C", 0.8333, 0.3333, 0.5189], ["C", 0.0, 0.6667, 0.5189], ["C", 0.0, 0.1667, 0.5189], ["Si", 0.1667, 0.5, 0.4784], ["Si", 0.3333, 0.8333, 0.4784], ["Si", 0.1667, 1.0, 0.4784], ["Si", 0.3333, 0.3333, 0.4784], ["Si", 0.5, 0.6667, 0.4784], ["Si", 0.5, 0.1667, 0.4784], ["Si", 0.6667, 0.5, 0.4784], ["Si", 0.8333, 0.8333, 0.4784], ["Si", 0.6667, 1.0, 0.4784], ["Si", 0.8333, 0.3333, 0.4784], ["Si", 0.0, 0.6667, 0.4784], ["Si", 0.0, 0.1667, 0.4784], ["C", 0.1667, 0.6667, 0.4649], ["C", 0.3333, 0.0, 0.4649], ["C", 0.1667, 0.1667, 0.4649], ["C", 0.3333, 0.5, 0.4649], ["C", 0.5, 0.8333, 0.4649], ["C", 0.5, 0.3333, 0.4649], ["C", 0.6667, 0.6667, 0.4649], ["C", 0.8333, 0.0, 0.4649], ["C", 0.6667, 0.1667, 0.4649], ["C", 0.8333, 0.5, 0.4649], ["C", 0.0, 0.8333, 0.4649], ["C", 0.0, 0.3333, 0.4649], ["Si", 0.1667, 0.6667, 0.4246], ["Si", 0.3333, 0.0, 0.4246], ["Si", 0.1667, 0.1667, 0.4246], ["Si", 0.3333, 0.5, 0.4246], ["Si", 0.5, 0.8333, 0.4246], ["Si", 0.5, 0.3333, 0.4246], ["Si", 0.6667, 0.6667, 0.4246], ["Si", 0.8333, 0.0, 0.4246], ["Si", 0.6667, 0.1667, 0.4246], ["Si", 0.8333, 0.5, 0.4246], ["Si", 0.0, 0.8333, 0.4246], ["Si", 0.0, 0.3333, 0.4246], ["C", 1.0, 0.5, 0.4112], ["C", 0.1667, 0.8333, 0.4112], ["C", 0.0, 0.0, 0.4112], ["C", 0.1667, 0.3333, 0.4112], ["C", 0.3333, 0.6667, 0.4112], ["C", 0.3333, 0.1667, 0.4112], ["C", 0.5, 0.5, 0.4112], ["C", 0.6667, 0.8333, 0.4112], ["C", 0.5, 1.0, 0.4112], ["C", 0.6667, 0.3333, 0.4112], ["C", 0.8333, 0.6667, 0.4112], ["C", 0.8333, 0.1667, 0.4112], ["Si", 1.0, 0.5, 0.3707], ["Si", 0.1667, 0.8333, 0.3707], ["Si", 0.0, 0.0, 0.3707], ["Si", 0.1667, 0.3333, 0.3707], ["Si", 0.3333, 0.6667, 0.3707], ["Si", 0.3333, 0.1667, 0.3707], ["Si", 0.5, 0.5, 0.3707], ["Si", 0.6667, 0.8333, 0.3707], ["Si", 0.5, 1.0, 0.3707], ["Si", 0.6667, 0.3333, 0.3707], ["Si", 0.8333, 0.6667, 0.3707], ["Si", 0.8333, 0.1667, 0.3707], ["C", 0.1667, 0.6667, 0.3572], ["C", 0.3333, 0.0, 0.3572], ["C", 0.1667, 0.1667, 0.3572], ["C", 0.3333, 0.5, 0.3572], ["C", 0.5, 0.8333, 0.3572], ["C", 0.5, 0.3333, 0.3572], ["C", 0.6667, 0.6667, 0.3572], ["C", 0.8333, 0.0, 0.3572], ["C", 0.6667, 0.1667, 0.3572], ["C", 0.8333, 0.5, 0.3572], ["C", 0.0, 0.8333, 0.3572], ["C", 0.0, 0.3333, 0.3572], ["H", 0.1667, 0.6667, 0.3344], ["H", 0.3333, 0.0, 0.3344], ["H", 0.1667, 0.1667, 0.3344], ["H", 0.3333, 0.5, 0.3344], ["H", 0.5, 0.8333, 0.3344], ["H", 0.5, 0.3333, 0.3344], ["H", 0.6667, 0.6667, 0.3344], ["H", 0.8333, 0.0, 0.3344], ["H", 0.6667, 0.1667, 0.3344], ["H", 0.8333, 0.5, 0.3344], ["H", 0.0, 0.8333, 0.3344], ["H", 0.0, 0.3333, 0.3344], ["Si", 0.9946, 0.4992, 1.0], ["Si", 0.1638, 0.8299, 0.0024], ["Si", 0.9951, 0.9954, 0.9998], ["Si", 0.1622, 0.3373, 0.9985], ["Si", 0.3312, 0.6684, 0.0011], ["Si", 0.3244, 0.1597, 0.9982], ["Si", 0.4964, 0.5069, 0.9978], ["Si", 0.6626, 0.8326, 0.002], ["Si", 0.4961, 0.9974, 0.0009], ["Si", 0.6612, 0.3291, 0.9994], ["Si", 0.8276, 0.6624, 0.0008], ["Si", 0.8248, 0.1585, 0.9987], ["C", 0.1623, 0.6627, 0.0141], ["C", 0.3306, 0.9994, 0.0139], ["C", 0.162, 0.1671, 0.0119], ["C", 0.3297, 0.4996, 0.0133], ["C", 0.4969, 0.833, 0.0151], ["C", 0.4935, 0.3329, 0.0104], ["C", 0.6635, 0.6654, 0.0136], ["C", 0.8315, 0.9982, 0.0136], ["C", 0.6632, 0.1652, 0.0135], ["C", 0.8276, 0.4961, 0.0136], ["C", 0.9954, 0.8299, 0.0141], ["C", 0.9926, 0.33, 0.0119], ["Si", 0.1659, 0.6657, 0.0542], ["Si", 0.3332, 0.0005, 0.054], ["Si", 0.1661, 0.1671, 0.0531], ["Si", 0.3328, 0.4996, 0.0535], ["Si", 0.4994, 0.8333, 0.0546], ["Si", 0.4984, 0.3333, 0.0526], ["Si", 0.6659, 0.6661, 0.0539], ["Si", 0.8335, 0.0001, 0.0539], ["Si", 0.6665, 0.1667, 0.0537], ["Si", 0.8324, 0.499, 0.0539], ["Si", 0.9989, 0.8328, 0.0542], ["Si", 0.9985, 0.3325, 0.0531], ["C", 0.1667, 0.5, 0.0672], ["C", 0.3333, 0.8333, 0.0672], ["C", 0.1667, 1.0, 0.0672], ["C", 0.3333, 0.3333, 0.0672], ["C", 0.5, 0.6667, 0.0672], ["C", 0.5, 0.1667, 0.0672], ["C", 0.6667, 0.5, 0.0672], ["C", 0.8333, 0.8333, 0.0672], ["C", 0.6667, 1.0, 0.0672], ["C", 0.8333, 0.3333, 0.0672], ["C", 0.0, 0.6667, 0.0672], ["C", 0.0, 0.1667, 0.0672], ["Si", 0.1667, 0.5, 0.1077], ["Si", 0.3333, 0.8333, 0.1077], ["Si", 0.1667, 1.0, 0.1077], ["Si", 0.3333, 0.3333, 0.1077], ["Si", 0.5, 0.6667, 0.1077], ["Si", 0.5, 0.1667, 0.1077], ["Si", 0.6667, 0.5, 0.1077], ["Si", 0.8333, 0.8333, 0.1077], ["Si", 0.6667, 1.0, 0.1077], ["Si", 0.8333, 0.3333, 0.1077], ["Si", 0.0, 0.6667, 0.1077], ["Si", 0.0, 0.1667, 0.1077], ["C", 0.1667, 0.6667, 0.1212], ["C", 0.3333, 0.0, 0.1212], ["C", 0.1667, 0.1667, 0.1212], ["C", 0.3333, 0.5, 0.1212], ["C", 0.5, 0.8333, 0.1212], ["C", 0.5, 0.3333, 0.1212], ["C", 0.6667, 0.6667, 0.1212], ["C", 0.8333, 0.0, 0.1212], ["C", 0.6667, 0.1667, 0.1212], ["C", 0.8333, 0.5, 0.1212], ["C", 0.0, 0.8333, 0.1212], ["C", 0.0, 0.3333, 0.1212], ["Si", 0.1667, 0.6667, 0.1616], ["Si", 0.3333, 0.0, 0.1616], ["Si", 0.1667, 0.1667, 0.1616], ["Si", 0.3333, 0.5, 0.1616], ["Si", 0.5, 0.8333, 0.1616], ["Si", 0.5, 0.3333, 0.1616], ["Si", 0.6667, 0.6667, 0.1616], ["Si", 0.8333, 0.0, 0.1616], ["Si", 0.6667, 0.1667, 0.1616], ["Si", 0.8333, 0.5, 0.1616], ["Si", 0.0, 0.8333, 0.1616], ["Si", 0.0, 0.3333, 0.1616], ["C", 1.0, 0.5, 0.1749], ["C", 0.1667, 0.8333, 0.1749], ["C", 0.0, 0.0, 0.1749], ["C", 0.1667, 0.3333, 0.1749], ["C", 0.3333, 0.6667, 0.1749], ["C", 0.3333, 0.1667, 0.1749], ["C", 0.5, 0.5, 0.1749], ["C", 0.6667, 0.8333, 0.1749], ["C", 0.5, 1.0, 0.1749], ["C", 0.6667, 0.3333, 0.1749], ["C", 0.8333, 0.6667, 0.1749], ["C", 0.8333, 0.1667, 0.1749], ["Si", 1.0, 0.5, 0.2154], ["Si", 0.1667, 0.8333, 0.2154], ["Si", 0.0, 0.0, 0.2154], ["Si", 0.1667, 0.3333, 0.2154], ["Si", 0.3333, 0.6667, 0.2154], ["Si", 0.3333, 0.1667, 0.2154], ["Si", 0.5, 0.5, 0.2154], ["Si", 0.6667, 0.8333, 0.2154], ["Si", 0.5, 1.0, 0.2154], ["Si", 0.6667, 0.3333, 0.2154], ["Si", 0.8333, 0.6667, 0.2154], ["Si", 0.8333, 0.1667, 0.2154], ["C", 0.1667, 0.6667, 0.2289], ["C", 0.3333, 0.0, 0.2289], ["C", 0.1667, 0.1667, 0.2289], ["C", 0.3333, 0.5, 0.2289], ["C", 0.5, 0.8333, 0.2289], ["C", 0.5, 0.3333, 0.2289], ["C", 0.6667, 0.6667, 0.2289], ["C", 0.8333, 0.0, 0.2289], ["C", 0.6667, 0.1667, 0.2289], ["C", 0.8333, 0.5, 0.2289], ["C", 0.0, 0.8333, 0.2289], ["C", 0.0, 0.3333, 0.2289], ["H", 0.1667, 0.6667, 0.2518], ["H", 0.3333, 0.0, 0.2518], ["H", 0.1667, 0.1667, 0.2518], ["H", 0.3333, 0.5, 0.2518], ["H", 0.5, 0.8333, 0.2518], ["H", 0.5, 0.3333, 0.2518], ["H", 0.6667, 0.6667, 0.2518], ["H", 0.8333, 0.0, 0.2518], ["H", 0.6667, 0.1667, 0.2518], ["H", 0.8333, 0.5, 0.2518], ["H", 0.0, 0.8333, 0.2518], ["H", 0.0, 0.3333, 0.2518], ["O", 0.9922, 0.511, 0.9645], ["Ge", 0.5182, 0.2004, 0.7364], ["Ge", 0.2141, 0.1607, 0.7342], ["O", 0.1547, 0.3579, 0.9641], ["Ti", 0.511, 0.4243, 0.7903], ["O", 0.5391, 0.5014, 0.7189], ["Ge", 0.9323, 0.4325, 0.8876], ["O", 0.3595, 0.1557, 0.7171], ["O", 0.1934, 0.1765, 0.6669], ["O", 0.5077, 0.8354, 0.7787], ["O", 0.5117, 0.2803, 0.7683], ["O", 0.5995, 0.8964, 0.6879], ["O", 0.6588, 0.1269, 0.9185], ["Ge", 0.6618, 0.4959, 0.6408], ["O", 0.9717, 0.3086, 0.8079], ["O", 0.2417, 0.3372, 0.7329], ["O", 0.6677, 0.3413, 0.6197], ["O", 0.3526, 0.5562, 0.9182], ["Ge", 0.6394, 0.9928, 0.9452], ["O", 0.1613, 0.8283, 0.9676], ["O", 0.9205, 0.7837, 0.8137], ["Ti", 0.5288, 0.898, 0.6521], ["O", 0.6923, 0.8371, 0.8262], ["Ge", 0.4739, 0.6795, 0.9447], ["O", 0.6821, 0.0926, 0.8157], ["O", 0.5111, 0.3242, 0.6602], ["O", 0.9097, 0.5701, 0.7154], ["O", 0.808, 0.6411, 0.6209], ["O", 0.2156, 0.5752, 0.7808], ["Ti", 0.1406, 0.9584, 0.9466], ["O", 0.9025, 0.0869, 0.8494], ["O", 0.7489, 0.9487, 0.7408], ["Ge", 0.8475, 0.2008, 0.8339], ["O", 0.0904, 0.0412, 0.8199], ["O", 0.0515, 0.405, 0.9079], ["O", 0.9059, 0.3838, 0.6746], ["O", 0.1756, 0.837, 0.6193], ["O", 0.8257, 0.754, 0.714], ["O", 0.0446, 0.0559, 0.7174], ["Ge", 0.391, 0.6562, 0.7673], ["O", 0.6179, 0.1238, 0.6623], ["O", 0.7931, 0.1789, 0.7053], ["Ge", 0.9118, 0.5878, 0.9439], ["O", 0.8111, 0.4389, 0.9167], ["O", 0.2054, 0.0963, 0.7688], ["O", 0.3865, 0.1004, 0.8241], ["O", 0.0734, 0.6707, 0.6686], ["O", 0.803, 0.1295, 0.9641], ["O", 0.3452, 0.4717, 0.6767], ["Ge", 0.6594, 0.0091, 0.7181], ["O", 0.4937, 0.0183, 0.6192], ["Ti", 0.9375, 0.6994, 0.6825], ["Ti", 0.0224, 0.449, 0.7806], ["Ge", 0.8642, 0.3774, 0.7127], ["O", 0.1975, 0.2514, 0.9171], ["Ti", 0.8798, 0.9119, 0.8394], ["O", 0.499, 0.2735, 0.9116], ["O", 0.4185, 0.8465, 0.8323], ["O", 0.3757, 0.6424, 0.7293], ["O", 0.5528, 0.8381, 0.922], ["O", 0.4996, 0.5398, 0.9633], ["O", 0.6348, 0.8529, 0.6235], ["O", 0.7333, 0.5766, 0.7646], ["Ge", 0.8235, 0.2034, 0.6622], ["O", 0.1924, 0.854, 0.7945], ["O", 0.3375, 0.6809, 0.9665], ["O", 0.8298, 0.3029, 0.8621], ["Ge", 0.2996, 0.9101, 0.8259], ["Ge", 0.0848, 0.9356, 0.7886], ["O", 0.9151, 0.8375, 0.8712], ["Ti", 0.0514, 0.7935, 0.8827], ["Ge", 0.2749, 0.1758, 0.8292], ["Ge", 0.186, 0.6988, 0.6389], ["O", 0.9389, 0.5461, 0.7943], ["O", 0.2958, 0.122, 0.9634], ["Ge", 0.5181, 0.1831, 0.6389], ["O", 0.9546, 0.3803, 0.7447], ["O", 0.8346, 0.2006, 0.6231], ["Ge", 0.0191, 0.0406, 0.6571], ["O", 0.0007, 0.9795, 0.9646], ["O", 0.6499, 0.8346, 0.9672], ["O", 0.279, 0.2167, 0.8648], ["O", 0.4776, 0.5605, 0.7762], ["O", 0.7459, 0.5652, 0.6731], ["O", 0.347, 0.8198, 0.6613], ["O", 0.6593, 0.4993, 0.8171], ["Ti", 0.7229, 0.556, 0.7263], ["O", 0.6791, 0.3459, 0.7206], ["O", 0.5012, 0.9985, 0.9661], ["Ti", 0.3251, 0.3382, 0.6498], ["Ge", 0.8896, 0.9151, 0.7333], ["O", 0.5087, 0.4949, 0.622], ["Ge", 0.1913, 0.4042, 0.928], ["Ti", 0.3066, 0.1902, 0.9011], ["O", 0.9922, 0.6023, 0.8733], ["Ge", 0.8198, 0.6099, 0.7988], ["O", 0.1922, 0.9908, 0.9072], ["O", 0.9366, 0.8687, 0.7655], ["O", 0.0076, 0.0144, 0.6204], ["O", 0.325, 0.6742, 0.6199], ["O", 0.82, 0.6484, 0.9656], ["O", 0.3433, 0.3348, 0.8107], ["Ge", 0.5802, 0.9016, 0.813], ["O", 0.0103, 0.7403, 0.9227], ["O", 0.9929, 0.8783, 0.6698], ["O", 0.2041, 0.3408, 0.6215], ["O", 0.889, 0.0827, 0.6677], ["Ge", 0.6399, 0.2711, 0.929], ["O", 0.1913, 0.8671, 0.8563], ["O", 0.6661, 0.3328, 0.9642], ["Ge", 0.3723, 0.4901, 0.714], ["O", 0.0365, 0.5354, 0.6209], ["O", 0.3574, 0.1732, 0.6204], ["O", 0.5365, 0.0454, 0.7364]]}, "structure_after_r2scan": {"lattice_angstrom": [[9.228, 5.328, 0.0], [-9.228, 5.328, 0.0], [0.0, 0.0, 46.753]], "sites_fractional": [["Si", 0.0114, 0.5074, 0.587], ["Si", 0.1673, 0.834, 0.5851], ["Si", 0.0016, 0.0012, 0.5861], ["Si", 0.1744, 0.3347, 0.5874], ["Si", 0.3351, 0.6707, 0.5855], ["Si", 0.3375, 0.1666, 0.585], ["Si", 0.5038, 0.5024, 0.5863], ["Si", 0.6634, 0.8385, 0.5885], ["Si", 0.4989, 0.0017, 0.5837], ["Si", 0.6724, 0.3363, 0.5832], ["Si", 0.8315, 0.6644, 0.5865], ["Si", 0.8378, 0.1724, 0.5883], ["C", 0.1708, 0.6703, 0.5713], ["C", 0.3332, 0.0011, 0.5715], ["C", 0.1702, 0.1675, 0.5729], ["C", 0.3375, 0.5029, 0.5736], ["C", 0.5007, 0.836, 0.5722], ["C", 0.5036, 0.3362, 0.5721], ["C", 0.6674, 0.6712, 0.5739], ["C", 0.8338, 0.003, 0.5744], ["C", 0.6699, 0.1682, 0.5725], ["C", 0.8394, 0.5021, 0.5727], ["C", 0.9985, 0.8325, 0.5732], ["C", 0.0058, 0.3359, 0.5744], ["Si", 0.1673, 0.6671, 0.5319], ["Si", 0.3327, 0.9998, 0.5317], ["Si", 0.1672, 0.1668, 0.5325], ["Si", 0.334, 0.5005, 0.5326], ["Si", 0.5, 0.8335, 0.5321], ["Si", 0.5002, 0.334, 0.5319], ["Si", 0.6666, 0.668, 0.5329], ["Si", 0.8329, 0.0004, 0.5332], ["Si", 0.6678, 0.1668, 0.5321], ["Si", 0.8351, 0.5006, 0.5323], ["Si", 0.9991, 0.8326, 0.5326], ["Si", 0.0012, 0.3335, 0.5332], ["C", 0.1667, 0.5, 0.5189], ["C", 0.3333, 0.8333, 0.5189], ["C", 0.1667, 1.0, 0.5189], ["C", 0.3333, 0.3333, 0.5189], ["C", 0.5, 0.6667, 0.5189], ["C", 0.5, 0.1667, 0.5189], ["C", 0.6667, 0.5, 0.5189], ["C", 0.8333, 0.8333, 0.5189], ["C", 0.6667, 1.0, 0.5189], ["C", 0.8333, 0.3333, 0.5189], ["C", 0.0, 0.6667, 0.5189], ["C", 0.0, 0.1667, 0.5189], ["Si", 0.1667, 0.5, 0.4784], ["Si", 0.3333, 0.8333, 0.4784], ["Si", 0.1667, 1.0, 0.4784], ["Si", 0.3333, 0.3333, 0.4784], ["Si", 0.5, 0.6667, 0.4784], ["Si", 0.5, 0.1667, 0.4784], ["Si", 0.6667, 0.5, 0.4784], ["Si", 0.8333, 0.8333, 0.4784], ["Si", 0.6667, 1.0, 0.4784], ["Si", 0.8333, 0.3333, 0.4784], ["Si", 0.0, 0.6667, 0.4784], ["Si", 0.0, 0.1667, 0.4784], ["C", 0.1667, 0.6667, 0.4649], ["C", 0.3333, 0.0, 0.4649], ["C", 0.1667, 0.1667, 0.4649], ["C", 0.3333, 0.5, 0.4649], ["C", 0.5, 0.8333, 0.4649], ["C", 0.5, 0.3333, 0.4649], ["C", 0.6667, 0.6667, 0.4649], ["C", 0.8333, 0.0, 0.4649], ["C", 0.6667, 0.1667, 0.4649], ["C", 0.8333, 0.5, 0.4649], ["C", 0.0, 0.8333, 0.4649], ["C", 0.0, 0.3333, 0.4649], ["Si", 0.1667, 0.6667, 0.4246], ["Si", 0.3333, 0.0, 0.4246], ["Si", 0.1667, 0.1667, 0.4246], ["Si", 0.3333, 0.5, 0.4246], ["Si", 0.5, 0.8333, 0.4246], ["Si", 0.5, 0.3333, 0.4246], ["Si", 0.6667, 0.6667, 0.4246], ["Si", 0.8333, 0.0, 0.4246], ["Si", 0.6667, 0.1667, 0.4246], ["Si", 0.8333, 0.5, 0.4246], ["Si", 0.0, 0.8333, 0.4246], ["Si", 0.0, 0.3333, 0.4246], ["C", 1.0, 0.5, 0.4112], ["C", 0.1667, 0.8333, 0.4112], ["C", 0.0, 0.0, 0.4112], ["C", 0.1667, 0.3333, 0.4112], ["C", 0.3333, 0.6667, 0.4112], ["C", 0.3333, 0.1667, 0.4112], ["C", 0.5, 0.5, 0.4112], ["C", 0.6667, 0.8333, 0.4112], ["C", 0.5, 1.0, 0.4112], ["C", 0.6667, 0.3333, 0.4112], ["C", 0.8333, 0.6667, 0.4112], ["C", 0.8333, 0.1667, 0.4112], ["Si", 1.0, 0.5, 0.3707], ["Si", 0.1667, 0.8333, 0.3707], ["Si", 0.0, 0.0, 0.3707], ["Si", 0.1667, 0.3333, 0.3707], ["Si", 0.3333, 0.6667, 0.3707], ["Si", 0.3333, 0.1667, 0.3707], ["Si", 0.5, 0.5, 0.3707], ["Si", 0.6667, 0.8333, 0.3707], ["Si", 0.5, 1.0, 0.3707], ["Si", 0.6667, 0.3333, 0.3707], ["Si", 0.8333, 0.6667, 0.3707], ["Si", 0.8333, 0.1667, 0.3707], ["C", 0.1667, 0.6667, 0.3572], ["C", 0.3333, 0.0, 0.3572], ["C", 0.1667, 0.1667, 0.3572], ["C", 0.3333, 0.5, 0.3572], ["C", 0.5, 0.8333, 0.3572], ["C", 0.5, 0.3333, 0.3572], ["C", 0.6667, 0.6667, 0.3572], ["C", 0.8333, 0.0, 0.3572], ["C", 0.6667, 0.1667, 0.3572], ["C", 0.8333, 0.5, 0.3572], ["C", 0.0, 0.8333, 0.3572], ["C", 0.0, 0.3333, 0.3572], ["H", 0.1667, 0.6667, 0.3344], ["H", 0.3333, 0.0, 0.3344], ["H", 0.1667, 0.1667, 0.3344], ["H", 0.3333, 0.5, 0.3344], ["H", 0.5, 0.8333, 0.3344], ["H", 0.5, 0.3333, 0.3344], ["H", 0.6667, 0.6667, 0.3344], ["H", 0.8333, 0.0, 0.3344], ["H", 0.6667, 0.1667, 0.3344], ["H", 0.8333, 0.5, 0.3344], ["H", 0.0, 0.8333, 0.3344], ["H", 0.0, 0.3333, 0.3344], ["Si", 0.9963, 0.4975, 0.0002], ["Si", 0.1646, 0.829, 0.0025], ["Si", 0.9962, 0.9941, 1.0], ["Si", 0.1634, 0.3342, 0.9989], ["Si", 0.3319, 0.6667, 0.0012], ["Si", 0.3261, 0.1589, 0.9987], ["Si", 0.4972, 0.5051, 0.9979], ["Si", 0.6638, 0.8315, 0.0022], ["Si", 0.4973, 0.9962, 0.0008], ["Si", 0.6628, 0.3276, 0.9994], ["Si", 0.8284, 0.6603, 0.0005], ["Si", 0.8261, 0.1571, 0.9988], ["C", 0.1633, 0.6621, 0.014], ["C", 0.3318, 0.998, 0.0139], ["C", 0.1632, 0.1655, 0.0122], ["C", 0.3302, 0.4979, 0.0133], ["C", 0.4977, 0.8317, 0.015], ["C", 0.4953, 0.3319, 0.0103], ["C", 0.6647, 0.6642, 0.0135], ["C", 0.8326, 0.997, 0.0138], ["C", 0.664, 0.1641, 0.0135], ["C", 0.8288, 0.4946, 0.0135], ["C", 0.9957, 0.8282, 0.014], ["C", 0.9943, 0.3288, 0.012], ["Si", 0.1661, 0.6655, 0.0542], ["Si", 0.3335, 0.0001, 0.054], ["Si", 0.1662, 0.1667, 0.0532], ["Si", 0.333, 0.4993, 0.0535], ["Si", 0.4995, 0.8332, 0.0545], ["Si", 0.4987, 0.3331, 0.0527], ["Si", 0.6662, 0.666, 0.0538], ["Si", 0.8337, 0.9998, 0.0539], ["Si", 0.6666, 0.1665, 0.0537], ["Si", 0.8325, 0.4987, 0.0538], ["Si", 0.9986, 0.8323, 0.0541], ["Si", 0.9986, 0.3322, 0.0532], ["C", 0.1667, 0.5, 0.0672], ["C", 0.3333, 0.8333, 0.0672], ["C", 0.1667, 1.0, 0.0672], ["C", 0.3333, 0.3333, 0.0672], ["C", 0.5, 0.6667, 0.0672], ["C", 0.5, 0.1667, 0.0672], ["C", 0.6667, 0.5, 0.0672], ["C", 0.8333, 0.8333, 0.0672], ["C", 0.6667, 1.0, 0.0672], ["C", 0.8333, 0.3333, 0.0672], ["C", 0.0, 0.6667, 0.0672], ["C", 0.0, 0.1667, 0.0672], ["Si", 0.1667, 0.5, 0.1077], ["Si", 0.3333, 0.8333, 0.1077], ["Si", 0.1667, 1.0, 0.1077], ["Si", 0.3333, 0.3333, 0.1077], ["Si", 0.5, 0.6667, 0.1077], ["Si", 0.5, 0.1667, 0.1077], ["Si", 0.6667, 0.5, 0.1077], ["Si", 0.8333, 0.8333, 0.1077], ["Si", 0.6667, 1.0, 0.1077], ["Si", 0.8333, 0.3333, 0.1077], ["Si", 0.0, 0.6667, 0.1077], ["Si", 0.0, 0.1667, 0.1077], ["C", 0.1667, 0.6667, 0.1212], ["C", 0.3333, 0.0, 0.1212], ["C", 0.1667, 0.1667, 0.1212], ["C", 0.3333, 0.5, 0.1212], ["C", 0.5, 0.8333, 0.1212], ["C", 0.5, 0.3333, 0.1212], ["C", 0.6667, 0.6667, 0.1212], ["C", 0.8333, 0.0, 0.1212], ["C", 0.6667, 0.1667, 0.1212], ["C", 0.8333, 0.5, 0.1212], ["C", 0.0, 0.8333, 0.1212], ["C", 0.0, 0.3333, 0.1212], ["Si", 0.1667, 0.6667, 0.1616], ["Si", 0.3333, 0.0, 0.1616], ["Si", 0.1667, 0.1667, 0.1616], ["Si", 0.3333, 0.5, 0.1616], ["Si", 0.5, 0.8333, 0.1616], ["Si", 0.5, 0.3333, 0.1616], ["Si", 0.6667, 0.6667, 0.1616], ["Si", 0.8333, 0.0, 0.1616], ["Si", 0.6667, 0.1667, 0.1616], ["Si", 0.8333, 0.5, 0.1616], ["Si", 0.0, 0.8333, 0.1616], ["Si", 0.0, 0.3333, 0.1616], ["C", 1.0, 0.5, 0.1749], ["C", 0.1667, 0.8333, 0.1749], ["C", 0.0, 0.0, 0.1749], ["C", 0.1667, 0.3333, 0.1749], ["C", 0.3333, 0.6667, 0.1749], ["C", 0.3333, 0.1667, 0.1749], ["C", 0.5, 0.5, 0.1749], ["C", 0.6667, 0.8333, 0.1749], ["C", 0.5, 1.0, 0.1749], ["C", 0.6667, 0.3333, 0.1749], ["C", 0.8333, 0.6667, 0.1749], ["C", 0.8333, 0.1667, 0.1749], ["Si", 1.0, 0.5, 0.2154], ["Si", 0.1667, 0.8333, 0.2154], ["Si", 0.0, 0.0, 0.2154], ["Si", 0.1667, 0.3333, 0.2154], ["Si", 0.3333, 0.6667, 0.2154], ["Si", 0.3333, 0.1667, 0.2154], ["Si", 0.5, 0.5, 0.2154], ["Si", 0.6667, 0.8333, 0.2154], ["Si", 0.5, 1.0, 0.2154], ["Si", 0.6667, 0.3333, 0.2154], ["Si", 0.8333, 0.6667, 0.2154], ["Si", 0.8333, 0.1667, 0.2154], ["C", 0.1667, 0.6667, 0.2289], ["C", 0.3333, 0.0, 0.2289], ["C", 0.1667, 0.1667, 0.2289], ["C", 0.3333, 0.5, 0.2289], ["C", 0.5, 0.8333, 0.2289], ["C", 0.5, 0.3333, 0.2289], ["C", 0.6667, 0.6667, 0.2289], ["C", 0.8333, 0.0, 0.2289], ["C", 0.6667, 0.1667, 0.2289], ["C", 0.8333, 0.5, 0.2289], ["C", 0.0, 0.8333, 0.2289], ["C", 0.0, 0.3333, 0.2289], ["H", 0.1667, 0.6667, 0.2518], ["H", 0.3333, 0.0, 0.2518], ["H", 0.1667, 0.1667, 0.2518], ["H", 0.3333, 0.5, 0.2518], ["H", 0.5, 0.8333, 0.2518], ["H", 0.5, 0.3333, 0.2518], ["H", 0.6667, 0.6667, 0.2518], ["H", 0.8333, 0.0, 0.2518], ["H", 0.6667, 0.1667, 0.2518], ["H", 0.8333, 0.5, 0.2518], ["H", 0.0, 0.8333, 0.2518], ["H", 0.0, 0.3333, 0.2518], ["O", 0.9948, 0.5067, 0.9646], ["Ge", 0.5217, 0.1743, 0.7356], ["Ge", 0.2198, 0.1345, 0.7342], ["O", 0.1558, 0.3448, 0.9642], ["Ti", 0.5207, 0.3982, 0.7902], ["O", 0.5496, 0.4836, 0.7206], ["Ge", 0.9381, 0.4142, 0.8881], ["O", 0.3645, 0.1331, 0.716], ["O", 0.1913, 0.1593, 0.667], ["O", 0.5143, 0.8114, 0.7798], ["O", 0.5165, 0.2544, 0.7676], ["O", 0.5935, 0.8753, 0.6858], ["O", 0.6643, 0.1159, 0.9183], ["Ge", 0.6632, 0.4889, 0.6405], ["O", 0.9804, 0.2763, 0.8072], ["O", 0.255, 0.3139, 0.7348], ["O", 0.6694, 0.3351, 0.6199], ["O", 0.3477, 0.5461, 0.9182], ["Ge", 0.6413, 0.9835, 0.9459], ["O", 0.1618, 0.8287, 0.9676], ["O", 0.9268, 0.7525, 0.8142], ["Ti", 0.5208, 0.883, 0.6503], ["O", 0.6986, 0.8112, 0.8271], ["Ge", 0.4698, 0.6704, 0.9445], ["O", 0.6906, 0.0681, 0.8168], ["O", 0.5119, 0.3142, 0.6605], ["O", 0.9124, 0.5432, 0.7153], ["O", 0.8078, 0.6354, 0.6211], ["O", 0.2271, 0.5456, 0.7822], ["Ti", 0.146, 0.9615, 0.9471], ["O", 0.912, 0.0633, 0.85], ["O", 0.7401, 0.9139, 0.7383], ["Ge", 0.8578, 0.1777, 0.8343], ["O", 0.0965, 0.0151, 0.8196], ["O", 0.0446, 0.3699, 0.9086], ["O", 0.9147, 0.3623, 0.6751], ["O", 0.1703, 0.8313, 0.6197], ["O", 0.8467, 0.7323, 0.7176], ["O", 0.0471, 0.0353, 0.7184], ["Ge", 0.4023, 0.6315, 0.7684], ["O", 0.6214, 0.1131, 0.6621], ["O", 0.7933, 0.1552, 0.7056], ["Ge", 0.909, 0.5769, 0.944], ["O", 0.8151, 0.4244, 0.9165], ["O", 0.2146, 0.058, 0.7675], ["O", 0.3923, 0.0754, 0.8235], ["O", 0.077, 0.6546, 0.6698], ["O", 0.8038, 0.1265, 0.9643], ["O", 0.3506, 0.4524, 0.6779], ["Ge", 0.6568, 0.9833, 0.7162], ["O", 0.4932, 0.0129, 0.6192], ["Ti", 0.9399, 0.6831, 0.6831], ["Ti", 0.0328, 0.421, 0.7807], ["Ge", 0.8701, 0.3531, 0.7127], ["O", 0.2117, 0.2412, 0.9172], ["Ti", 0.888, 0.8882, 0.8394], ["O", 0.5051, 0.2603, 0.9111], ["O", 0.426, 0.8236, 0.8331], ["O", 0.3842, 0.6171, 0.7307], ["O", 0.5506, 0.8285, 0.9222], ["O", 0.4997, 0.5363, 0.9632], ["O", 0.6376, 0.8479, 0.6228], ["O", 0.7463, 0.5493, 0.7662], ["Ge", 0.8243, 0.1847, 0.6612], ["O", 0.1938, 0.8239, 0.7955], ["O", 0.3371, 0.6762, 0.9665], ["O", 0.8435, 0.2876, 0.8612], ["Ge", 0.3057, 0.8852, 0.8264], ["Ge", 0.0868, 0.9065, 0.7886], ["O", 0.9217, 0.8162, 0.8713], ["Ti", 0.0613, 0.7779, 0.8837], ["Ge", 0.2807, 0.1507, 0.8283], ["Ge", 0.1863, 0.6965, 0.639], ["O", 0.9482, 0.5137, 0.7962], ["O", 0.2992, 0.1216, 0.9639], ["Ge", 0.521, 0.1758, 0.6391], ["O", 0.9624, 0.3583, 0.7448], ["O", 0.8376, 0.1909, 0.6229], ["Ge", 0.0179, 0.0228, 0.6568], ["O", 0.0035, 0.9789, 0.9647], ["O", 0.6523, 0.8331, 0.9673], ["O", 0.2835, 0.1971, 0.8635], ["O", 0.4967, 0.5446, 0.7782], ["O", 0.7494, 0.5515, 0.6731], ["O", 0.3436, 0.8229, 0.6618], ["O", 0.6653, 0.4619, 0.818], ["Ti", 0.732, 0.5309, 0.7279], ["O", 0.6843, 0.3219, 0.721], ["O", 0.5038, 0.9967, 0.9658], ["Ti", 0.3234, 0.3212, 0.6493], ["Ge", 0.892, 0.8956, 0.7346], ["O", 0.5097, 0.4888, 0.6226], ["Ge", 0.1937, 0.3881, 0.9283], ["Ti", 0.3145, 0.1755, 0.9], ["O", 0.0072, 0.5866, 0.8746], ["Ge", 0.828, 0.5763, 0.8007], ["O", 0.1976, 0.9787, 0.9074], ["O", 0.9293, 0.8681, 0.7694], ["O", 0.0083, 0.0032, 0.6202], ["O", 0.335, 0.6835, 0.6207], ["O", 0.8192, 0.642, 0.9651], ["O", 0.3485, 0.3079, 0.8091], ["Ge", 0.5881, 0.8773, 0.814], ["O", 0.0098, 0.7259, 0.9224], ["O", 0.9873, 0.8593, 0.6698], ["O", 0.2054, 0.3339, 0.622], ["O", 0.8855, 0.0612, 0.6676], ["Ge", 0.6452, 0.2592, 0.9295], ["O", 0.2035, 0.8516, 0.8573], ["O", 0.6701, 0.3312, 0.9639], ["Ge", 0.3805, 0.4659, 0.7146], ["O", 0.0422, 0.532, 0.621], ["O", 0.3598, 0.1707, 0.6206], ["O", 0.5369, 0.0181, 0.7362]]}, "definitions": "The barrier for holes is the channel's valence edge less the insulator's, and that for electrons is the insulator's conduction edge less the channel's. By our own rule, the glass's valence edge passes over one filled level for every 20 anions, which in oxides usually puts it 0.2 to 0.7 eV under the highest, and with nitrogen can put it further. Its conduction edge passes over up to as many empty levels that are spread over fewer than ten atoms.", "run_times": ["r²SCAN and HSE06 on the channel's crystal (8 atoms): 8 s on 16 vCPUs (Intel Xeon).", "melt, quench and vibrations of the glass with PET-MAD, 6 runs (111 atoms): 2,378 to 5,101 s each on 4 vCPUs (AMD EPYC).", "r²SCAN relaxation of the glass in the DFT code, 6 runs (111 atoms): 291 to 815 s each on 16 vCPUs (Intel Xeon).", "levels of the glass in the DFT code, once with HSE06 and twice with dielectric-dependent PBE0, 6 runs (111 atoms): 622 to 1,038 s each on 16 vCPUs (Intel Xeon).", "melt and quench of the insulator on the channel with PET-MAD, 10 runs (282 atoms): 1,176 to 2,653 s each on 16 vCPUs (AMD EPYC).", "r²SCAN relaxation of the stack in the DFT code, 10 runs (378 atoms): 269 to 548 s each on 16 vCPUs (Intel Xeon)."]}